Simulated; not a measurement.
{"formula": "CsInPo2", "space_group": "I4/mcm", "property": "orbital make-up of the electronic states", "method": {"name": "r²SCAN+rVV10, with Löwdin's projections of the states", "program": "our DFT code", "known_error": "In our tests on 61 crystals, our DFT code and VASP agreed within 0.05 eV on a centre and 1 point on a share nine times in ten, but another choice of orbitals often changes a share by 10 to 60% of itself, and typically moves a centre by 0.1 eV, or by 0.3 for an early metal's d and 0.7 for a metal's p."}, "notes": ["Our DFT code projects the states on free atoms' orbitals, made orthogonal by Löwdin's method, and our own script averages over energy, so counts and shares are approximate.", "A shell's centre is the mean energy of the middle 80% of its filled states, over all its element's atoms, and its marks are the means around their 10% and 90% points. Its count includes its share of the bonds, so a formally empty shell has one too.", "Energies are from the valence-band top, and states are counted down to −17 eV. A shell may have gaps between its marks, so its centre is a mean and needn't be a level. Weight in a distant band can pull a mark far out, and the centre too.", "The shares of the highest filled and the lowest empty state are means over any states that are degenerate with them. Those within 0.3 eV can differ, since a flatter band nearby can outweigh that state.", "The rest of the states lies in shells that aren't named, such as most elements' outer s, or in no orbital, as between the atoms. Most metals' empty p shells aren't projected on, so their neighbours' counts and shares take in part of that weight.", "The empty d shell of Cs isn't projected on, so the other atoms' shares take in part of that weight.", "These states are calculated without spin–orbit coupling, which would split Cs 5p, In 5p and Po 6p, and could mix or swap the make-up of the band edges.", "The remaining notes are on the crystal's structure and ground state.", "Nearly all the compounds of Po from which the hull is built are copies of like elements' compounds, so a missing competing phase is likelier than usual.", "Without spin–orbit coupling, the gap in r²SCAN+rVV10 of a compound of Pb, Bi or Po can be far wider than the real one, as it is in PbTe and Bi₂Te₃.", "With spin–orbit coupling a gap in r²SCAN+rVV10 is usually too narrow, so it needn't be nearer the real one than the gap without."], "structure": {"cell": {"a": 9.282, "c": 7.63}, "sites": [["Cs", "4a", 0, 0, 0.25], ["In", "4b", 0, 0.5, 0.25], ["Po", "8h", 0.1688, 0.6688, 0]], "relaxed_in": "r²SCAN+rVV10", "starting_structure": "a guess, made by putting other elements into another crystal's structure, with its cell estimated from like compounds, by learned potentials and a fit to DFT's volumes"}, "values": {"filled_shells": {"Cs 5p": {"electrons_per_atom": 6.0, "centre_eV": -8.59, "lower_mark_eV": -9.1, "upper_mark_eV": -8.2}, "In 5s": {"electrons_per_atom": 1.2, "centre_eV": -4.96, "lower_mark_eV": -8.7, "upper_mark_eV": -4.2}, "In 5p": {"electrons_per_atom": 1.7, "centre_eV": -3.6, "lower_mark_eV": -12.1, "upper_mark_eV": -1.1}, "Po 6p": {"electrons_per_atom": 4.5, "centre_eV": -1.39, "lower_mark_eV": -3.9, "upper_mark_eV": -0.5}}, "shares_within_0.3_eV_of_the_valence_band_top_percent": {"Po 6p": 95, "In 5p": 2, "the rest": 3}, "shares_within_0.3_eV_of_the_conduction_band_bottom_percent": {"Po 6p": 46, "In 5s": 41, "In 5p": 4, "the rest": 10}, "shares_of_the_highest_filled_state_percent": {"Po 6p": 97, "In 5p": 1, "the rest": 3}, "shares_of_the_lowest_empty_state_percent": {"In 5s": 46, "Po 6p": 44, "the rest": 9}}, "ground_state": {"method": "r²SCAN+rVV10", "program": "our DFT code", "energy_above_hull_meV_per_atom": 0, "magnetic_order": "none"}, "notes_on_the_results": {"notes": ["The highest energy at which Cs 5p holds most of the states is −7.97 eV, and the next band begins 2.75 eV above that."]}, "run_times": {"this_property": ["Our DFT code, r²SCAN+rVV10 single point with density of states (8 atoms, 5×5×5 k-mesh, 10×10×10 k-mesh for the density of states): 45 s on 16 vCPUs (Intel Xeon)."]}}